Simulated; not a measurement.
{"formula": "RbPbIO6", "space_group": "P6_322", "property": "electric field gradients and quadrupole couplings", "method": {"name": "r²SCAN", "program": "dft", "known_error": "In our tests on 74 crystals, 83 quadrupole couplings of various elements lay typically 10% from the measured ones, and within 25% four times in five, though small ones can be far off."}, "notes": ["The gradients are for atoms at rest. Vzz is the tensor's principal value of largest size. A coupling is the size of eQVzz/h, for the isotope's tabulated quadrupole moment Q (Stone, IAEA, INDC(NDS)-0833, 2021).", "Spin–orbit coupling is left out, which can move the gradients at and beside Pb and I. In our tests it moved some heavy elements' by next to nothing, and Bi's in Bi₂Se₃ by over half.", "We haven't compared a gradient at Pb with measurement, so the known error doesn't cover it.", "The remaining notes are on the crystal's structure and ground state.", "The gap in r²SCAN is typically 20 to 30% too narrow, by our tests."], "structure": {"cell": {"a": 5.469, "c": 12.496}, "sites": [["Rb", "2a", 0, 0, 0], ["Pb", "2c", "1/3", "2/3", 0.25], ["I", "2d", "1/3", "2/3", 0.75], ["O", "12i", 0.039, 0.3994, 0.8387]], "relaxed_in": "r²SCAN", "starting_structure": "a calculated one from the Materials Project"}, "values": {"sites": {"Rb": {"Vzz_1e21_V_per_m2": -4.98, "asymmetry": 0.0, "isotope": "87Rb", "quadrupole_coupling_size_MHz": 16.1, "highest_NQR_line_MHz": 8.04}, "Pb": {"Vzz_1e21_V_per_m2": 18.1, "asymmetry": 0.0}, "I": {"Vzz_1e21_V_per_m2": 2.59, "asymmetry": 0.0, "Vzz_axis": "along c", "isotope": "127I", "quadrupole_coupling_size_MHz": 43.1, "highest_NQR_line_MHz": 12.9}, "O": {"Vzz_1e21_V_per_m2": 13.8, "asymmetry": 0.69, "isotope": "17O", "quadrupole_coupling_size_MHz": 8.56, "highest_NQR_line_MHz": 2.39}}}, "ground_state": {"method": "r²SCAN", "program": "dft", "energy_above_hull_meV_per_atom": 33, "magnetic_order": "none"}, "notes_on_the_results": {"notes": ["By Löwdin's projections, I's p orbital along the axis of Vzz holds 0.82 electrons, and the two across it 0.84 each on average. These counts move charge from anions to cations, so they compare only between sites with like neighbours, and to about 0.03 electron. In our tests an imbalance of under 0.2 electron followed the gradient poorly."]}, "run_times": {"this_property": ["r²SCAN single point with electric field gradients (18 atoms, 147 k-points): 16 s on 4 vCPUs (AMD EPYC).", "r²SCAN single point (18 atoms, 147 k-points): 20 s on 4 vCPUs (AMD EPYC).", "Together these used 2.4 vCPU-minutes."]}}